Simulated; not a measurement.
{"formula": "YScMn2Si2", "space_group": "P4mm", "property": "Bader charges", "method": {"name": "r²SCAN, with Bader's analysis of the density", "program": "our DFT code", "known_error": "In our tests on over 100 crystals, our DFT code's and VASP's mean charges of an element differed by 0.01 e in the median, and by about 0.3 e at most, in perchlorates, where our DFT code's match a calculation with all the electrons."}, "notes": ["A Bader charge is not an oxidation state: in a salt it's usually smaller, and in an alloy it also counts how the atoms share the space.", "Our own script averages the atoms' charges, and gives any maximum of the density on a bond between two like atoms of a non-metal or metalloid to those atoms.", "Electrons between the atoms, as in an electride, count as an atom's unless the density has a maximum there.", "The remaining notes are on the crystal's structure and ground state.", "r²SCAN can give a metal moments that are too large, or that the real one lacks, and can choose the wrong order.", "r²SCAN's large moments on Mn made several metals' volumes over 5% too large in our tests."], "values": {"mean_charges_e": {"Y": 1.54, "Sc": 1.47, "Mn": 0.26, "Si": -1.76}, "mean_basin_volumes_Å3": {"Y": 16.3, "Sc": 12.8, "Mn": 13.7, "Si": 25.9}}, "structure": {"cell": {"a": 3.932, "c": 7.008}, "sites": [["Y", "1a", 0, 0, 0], ["Sc", "1b", 0.5, 0.5, 0.3105], ["Mn", "2c", 0.5, 0, 0.6439], ["Si", "1a", 0, 0, 0.4182], ["Si", "1b", 0.5, 0.5, 0.8716]], "relaxed_in": "r²SCAN", "starting_structure": "a calculated one from the Open Quantum Materials Database"}, "ground_state": {"method": "r²SCAN", "program": "our DFT code", "energy_above_hull_meV_per_atom": 33, "magnetic_order": "antiferromagnetic"}, "run_times": {"this_property": ["Our DFT code, r²SCAN single point with Bader charges (6 atoms, 968 k-points, spin-polarised): 25 s on 16 vCPUs (AMD EPYC)."]}}